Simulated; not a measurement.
{"formula": "CoPd2Te2", "space_group": "Ibam", "property": "surface energy and work function", "of": {"face": "(1 0 1)", "termination": "Pd, with Te at 0.34 Å beneath it as cut"}, "method": {"name": "r²SCAN on a slab", "program": "dft"}, "notes": ["Those differ slightly, which adds to the error of any difference between the runs, and can by itself fail a check.", "The cut breaks 13.1 Pd–Te (2.65 to 2.81 Å), 6.6 Pd–Pd (2.90 to 3.10 Å), 4.4 Co–Pd (2.92 Å), 4.4 Co–Te (2.46 Å) and 2.2 Co–Co (2.61 Å) bonds per nm², for the two new faces together.", "The slab is bare and stoichiometric. A learned potential (PET-OMat) chose its cut and starting positions, from which r²SCAN relaxed it.", "The values leave out spin–orbit coupling.", "The remaining notes are on the crystal's structure and ground state.", "r²SCAN puts the magnetic metals Cr, Fe and Co too low in energy beside many of their compounds, so this crystal's energy above the hull may be too high."], "caution": "Some of these results are doubtful; see the notes after them.", "values": {"surface_energy_J_per_m2": null, "work_function_eV": null}, "structure": {"cell": {"a": 6.307, "b": 11.152, "c": 5.219}, "sites": [["Co", "4a", 0, 0, 0.25], ["Pd", "8j", 0.1319, 0.3935, 0], ["Te", "8j", 0.2163, 0.1422, 0]], "relaxed_in": "r²SCAN", "starting_structure": "a calculated one from the Materials Project", "slab": {"atoms": 40, "thickness_A": 16.1, "surface_cell": {"a": 6.92, "b": 6.91, "gamma": 72.6}}}, "ground_state": {"method": "r²SCAN", "program": "dft", "energy_above_hull_meV_per_atom": 72, "magnetic_order": "antiferromagnetic", "kind_of_order_is_decided_in_this_method": false}, "notes_on_the_results": {"notes": ["The slab, or the cell that it's set against, may not have kept the crystal's state of spins and orbitals. So its figures are unreliable, and none is given as a value.", "The remaining notes are on the crystal's structure and ground state.", "The magnetic order is undecided, since the lowest states are too close to rank with confidence. DFT often gives a metal weak moments that the real one lacks, so this one's may not be real."], "on_the_method": {"known_error": "None applies, since it gives no value."}}, "run_times": {"this_property": ["The learned potential PET-OMat, first guess at the structure, which DFT may not use (20 atoms): 9 s on 4 vCPUs (Intel Xeon).", "The learned potential PET-OMat, screening and relaxations of candidate slabs, 3 runs (at most 96 atoms): from 59 s (1 face) to 2.4 min (11 faces) on 16 vCPUs (Intel Xeon), summing to 4.6 min.", "r²SCAN relaxation in a fixed cell (40 atoms, 25 k-points, spin-polarised, cell with vacuum, 4 steps): 6 s on one H100 GPU.", "r²SCAN single point (40 atoms, 49 k-points, spin-polarised, cell with vacuum): 16 min on 16 vCPUs (AMD EPYC).", "r²SCAN single point (20 atoms, 588 k-points, spin-polarised): 8 s on one H100 GPU.", "r²SCAN relaxation in a fixed cell, 2 runs (40 atoms, spin-polarised, cell with vacuum): 5.2 min (24 k-points, 12 steps) and 9.8 min (36 k-points, 5 steps) on 16 vCPUs (AMD EPYC).", "r²SCAN single point, 4 runs (spin-polarised): from 2.4 min (20 atoms, 576 k-points) to 17 min (40 atoms, 64 k-points, cell with vacuum) on 16 vCPUs, summing to 25 min.", "Together these used 16 vCPU-hours and 14 s of an H100.", "These runs were for 3 cuts of its faces together."]}}